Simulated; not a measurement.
{"title": "Selective deposition: binding and first reactions of SiH₃Me [methylsilane] on amorphous HfO₂ with 6.7 OH per nm²", "notation": "A star marks what is bound to the surface. Me is methyl.", "series": [{"series": "Selective deposition: SiH₃Me [methylsilane] on each surface", "what_changes": "the surface"}, {"series": "Selective deposition: each precursor on amorphous HfO₂ with 6.7 OH per nm²", "what_changes": "the precursor"}], "method": {"slab": "The slab was cut from a glass that the learned potential PET-MAD-S 1.6 quenched from the melt, and that r²SCAN+rVV10 relaxed to zero stress. Its lower part is held, and carries three split water molecules. That potential placed the water, and annealed the slab, and r²SCAN+rVV10 then chose among several forms. For this record DFT relaxed all but the 49 held atoms of the slab's 105 (Hf₂₈H₁₄O₆₃), in a periodic cell of 11.05 by 10.82 Å at 92° (1.19 nm²) that is 32.5 Å high.", "dft": "Plane-wave PAW DFT in our DFT code, with a cutoff of 540 eV (around which the plane waves fade out), the Γ point alone, Gaussian smearing of 0.01 eV and a dipole correction. Each gas is one molecule in a box, at the same cutoff. Structures were converged on r²SCAN+rVV10's own forces, to 0.03 eV/Å unless a doubt says otherwise, by our optimiser, in which a learned potential only chooses the next point. Each energy is then a single point with a search for lower electronic states, magnetic ones included. The values in HSE06-D3(BJ), optB88-vdW, rev-vdW-DF2 and ωB97M-V are such single points on r²SCAN+rVV10's structures, and not those methods' own minima or saddles. VASP 6.6.1 repeated r²SCAN+rVV10's single points, with its own PAW datasets and a cutoff of 600 eV.", "search_for_poses": "Poses of the whole molecule were proposed by the learned potential PET-MAD-S 1.6.0 and another learned potential, from 240 starts and by brief heating. DFT relaxed 6 of the lowest. The bound state is the lowest that stayed whole, of those and of the reactions' own starts, and a lower one may exist.", "search_for_reactions": "The sorts of reaction were chosen by rule, from the molecule's groups and the face's sites. Each was searched with the potential PET-MAD (PET-MAD-S 1.6, learned from r²SCAN without spin), with D3(BJ) added, from many docked starts at a few sites of each kind and from the lowest poses, by climbing from half-made bonds and by driving them. A second search with a learned potential proposed further paths. DFT followed the likeliest paths of the likeliest sorts, going by their tops and by how firmly their products are held. A product is its own path's, and a lower one may lie at another site. A saddle has a negative curvature in DFT, and was followed down on both sides. No barrier was searched for between the gas, the bound state and a path's own start. A lower path, or another reaction altogether, may exist.", "warnings": "The optimiser's points go through the program's interface for dynamics, which can warn of a trajectory's energy whenever the search jumps to an unrelated structure. A real change of electronic state at a given structure shows against its single point, and is then listed as a doubt.", "states": "All of these are r²SCAN+rVV10's, unless a key names another method. An atom's number is its place in the cell, and a bonded neighbour is any atom within about 1.3 times the sum of the covalent radii, which at a saddle can be a mere contact. Energies count from the surface before the step, with any arriving gas far away. An imaginary wavenumber is from DFT's curvature along a direction that the optimiser's model gave, so its size is a lower limit. A slab's gap and edges are those of the whole thin slab at its k-points, surface states and underside included, so they aren't the material's own. Where a molecule has no bound empty level, its LUMO is a state of its box. The dipole is the whole cell's, and is positive where its positive end is on top. Lists of vibrations hold the other atoms still, and so can give a smaller imaginary one. Positions are those of the molecule and the atoms that hold it, with the vacuum along +z."}, "known_errors": ["This method's transition states missed our check against measurements: r²SCAN+rVV10 put 18 of 19, mostly of small molecules on silicon and metals, lower against the gas than experiments do, and was off by 0.38 eV on average (76% of their mean size, or 3.7 decades in a rate at 250 °C), and rev-vdW-DF2 by 0.30 eV (59%). A second check judged r²SCAN+rVV10's mean errors by pass marks that we fixed beforehand. Its measurements are mostly of small molecules, and its desorptions mostly of weakly bound ones, near 200 K. The 55 free-energy barriers to desorption from metals were 22% off, mostly too high, which passes, but is no better than guessing one value for all (rev-vdW-DF2 was 30% off, mostly too low, and misses). Without Au and Ag r²SCAN+rVV10's error is 32%, which would miss. The 31 on bare oxides and graphite were 18% off, which passes (rev-vdW-DF2 was 29% off, and misses). The 20 prefactors of desorption were 1.5 decades off, mostly too high, which only just passes, but is no better than guessing one value for all. The 16 free-energy barriers to a first reaction on metals were 26% off, mostly too low, which misses (rev-vdW-DF2 was 26% off, mostly too low, and misses). The 14 free-energy barriers to a layer's decomposition on metals were 51% off, mostly too high, which misses, and is no better than guessing one value for all (rev-vdW-DF2 was 50% off, and misses). The worst was four times too high, in a perfect layer that left its fragments no free site, and 3 more layers gave no value. The 10 chances that a precursor reacts at a collision were 4.2 decades off, too high in 8, which misses, and is no better than guessing one value for all (rev-vdW-DF2 was 4.0 decades off, too high in 8, and misses). About half of those references are our estimates from the dose that saturates a face, whereas the calculation is for its best site. The 12 chances that H₂ or CH₄ reacts at a collision with a metal were 1.6 decades off, too high in 12, which passes (rev-vdW-DF2 was 1.0 decades off, too high in 10, and passes). The 43 full layers' densities were 27% off, which misses. On metals the outcome was right for 42 of 43 molecules that react on heating, and 18 of 27 that leave whole, which misses. Another 5 of its slowest cases hadn't ended. No rate was checked for a precursor of Mo, Ru or Hf, on a native oxide, or for any precursor on a layer.", "In r²SCAN+rVV10, 39 bound states moved by 0.02 eV on average (1% of the binding), and by 0.2 eV at most. The tops of 34 fastest reactions moved by 0.11 eV (11% of the barrier): four were lower by 0.1 to 0.5 eV, and three were higher, the worst by 0.8 and 1.2 eV. Once a slower reaction's top fell by 0.5 eV, which made it the fastest. Both searches share their potentials and their rules for sites, so they can miss the same path.", "Outside the rates, energies are electronic ones, extrapolated to no smearing, with no zero-point, thermal or entropy terms and no spin–orbit coupling. They hold for this slab and coverage, and the slab's size wasn't varied for this case.", "The face is one ideal slab, without steps, defects or impurities other than any that its description names, and it carries one such molecule in each cell.", "These are calculated steps on ideal slabs, and no forecast of whether or where a film grows, even where the methods agree. A rule that we built on such steps called 22 of 50 published cases of selective deposition rightly (44%), where always saying “no selectivity” gets 25."], "doubts": ["This is one patch of 1.2 nm² of one glass, whose sites differ from each other and from other patches'."], "binding": {"value": {"quantity": "adsorption energy, which is negative where it binds. With its sign turned it's the barrier to desorption, if none lies in the way of adsorption", "eV": {"r²SCAN+rVV10": -0.59, "HSE06-D3(BJ)": -0.73, "optB88-vdW": -0.64, "rev-vdW-DF2": -0.49, "ωB97M-V": -0.66, "r²SCAN+rVV10 in VASP": -0.6}, "agreement": "The slab's 5 methods with dispersion agree on the sign, and span 0.24 eV, or 41% of r²SCAN+rVV10's value."}, "relaxed_poses_above_the_lowest_in_r²SCAN+rVV10_eV": "0.00, 0.01, 0.05, 0.05, 0.07, 0.13. These are the relaxations' own energies, before any search for a lower magnetic state.", "held_by": "no bond or hydrogen bond, going by distances", "shortest_distances_Å": {"its H to the face's Hf": 2.61}, "states": {"the surface alone": {"bonded_neighbours_Å": {"Hf73": "O59 1.95, O63 2.05, O76 2.08, O77 2.09, O66 2.20, O67 2.23"}, "bader_charges_e": {"Hf73": 2.67}, "gap_eV": {"r²SCAN+rVV10": 4.29, "HSE06-D3(BJ)": 5.31}, "band_edges_from_the_vacuum_eV": {"r²SCAN+rVV10": {"highest_filled": -5.69, "lowest_empty": -1.4}, "HSE06-D3(BJ)": {"highest_filled": -6.39, "lowest_empty": -1.07}}, "dipole_e_Å": 0.45}, "the free molecule": {"bonded_neighbours_Å": {"Si106": "H107 1.48, H109 1.48, H108 1.48, C110 1.87", "H107": "Si106 1.48"}, "bader_charges_e": {"Si106": 2.81, "H107": -0.7}, "homo_lumo_gap_eV": {"r²SCAN+rVV10": 8.06, "HSE06-D3(BJ)": 8.33}}, "the bound molecule": {"bonded_neighbours_Å": {"Hf73": "O59 1.96, O63 2.06, O76 2.08, O77 2.10, O66 2.20, O67 2.24", "Si106": "H108 1.48, H109 1.49, H107 1.50, C110 1.86", "H107": "Si106 1.50"}, "bader_charges_e": {"Hf73": 2.67, "Si106": 2.81, "H107": -0.71, "sum over the atoms from the gas": 0.01}, "gap_eV": {"r²SCAN+rVV10": 4.3, "HSE06-D3(BJ)": 5.36}, "dipole_e_Å": 0.5}}, "vibrations": {"method": "r²SCAN+rVV10, harmonic, with imaginary wavenumbers written as negative", "moving_atoms": "CH6Si", "zero_point_energy_less_the_reactants_eV": 0.04, "wavenumbers_per_cm": [3117, 3101, 3012, 2230, 2198, 2158, 1461, 1442, 1262, 984, 946, 920, 889, 877, 712, 541, 524, 289, 198, 123, 92, 90, 55, 47]}, "positions_Å": "O59 6.99 -0.36 13.51; O63 8.85 1.72 14.26; O66 6.57 1.86 15.12; O67 8.25 -2.06 14.84; Hf73 7.92 0.13 15.17; O76 9.94 -0.30 15.39; O77 6.49 -0.18 16.68; Si106 9.99 1.77 17.83; H107 8.70 1.12 17.46; H108 10.41 2.59 16.67; H109 9.67 2.71 18.95; C110 11.30 0.55 18.33; H111 11.48 -0.15 17.52; H112 12.22 1.11 18.54; H113 11.02 0.00 19.23"}, "reactions": [{"sort": "exchange of its H with the face's O–H", "equation": "O–H* + SiH₃Me → O–SiH₂Me* + H₂", "reacting_bonds": {"where_the_path's_search_began": "at an OH bonded to one Hf, with the proton of a neighbour, an OH bonded to two Hf", "bonds_to_form": ["H95–H108", "Si106–O103"], "bonds_to_break": ["O94–H95", "Si106–H108"]}, "outcome": "Two saddles were found on the path. DFT relaxed another start at this site to a minimum with the by-product still adsorbed, and that gives the products on the surface. No way to it was joined. The by-product was then taken away and the rest relaxed by DFT, with no saddle for its leaving searched for.", "doubts": ["Some of these results are doubtful; see the notes after them."], "values": [{"quantity": "barrier, from the bound molecule to the highest saddle", "eV": {"r²SCAN+rVV10": 0.72, "HSE06-D3(BJ)": 0.93, "optB88-vdW": 0.83, "rev-vdW-DF2": 0.72, "ωB97M-V": 1.03, "r²SCAN+rVV10 in VASP": 0.73}, "agreement": "The slab's 5 methods with dispersion span 0.31 eV, or 43% of r²SCAN+rVV10's value."}, {"quantity": "energy of the highest saddle, from the reactants apart", "eV": {"r²SCAN+rVV10": 0.13, "HSE06-D3(BJ)": 0.2, "optB88-vdW": 0.19, "rev-vdW-DF2": 0.23, "ωB97M-V": 0.36, "r²SCAN+rVV10 in VASP": 0.13}, "agreement": "The slab's 5 methods with dispersion agree on the sign, and span 0.23 eV, or 177% of r²SCAN+rVV10's value."}, {"quantity": "reaction energy with all the products on the surface, from the reactants apart", "eV": {"r²SCAN+rVV10": -1.27, "HSE06-D3(BJ)": -1.26, "optB88-vdW": -1.3, "rev-vdW-DF2": -1.18, "ωB97M-V": -1.25, "r²SCAN+rVV10 in VASP": -1.27}, "agreement": "The slab's 5 methods with dispersion agree on the sign, and span 0.12 eV, or 9% of r²SCAN+rVV10's value."}, {"quantity": "reaction energy with the by-product in the gas, from the reactants apart", "eV": {"r²SCAN+rVV10": -1.19, "HSE06-D3(BJ)": -1.15, "optB88-vdW": -1.21, "rev-vdW-DF2": -1.11, "ωB97M-V": -1.16, "r²SCAN+rVV10 in VASP": -1.19}, "agreement": "The slab's 5 methods with dispersion agree on the sign, and span 0.10 eV, or 8% of r²SCAN+rVV10's value."}, {"quantity": "desorption energy of the by-product, which includes the surface's relaxation afterwards, with no barrier searched for", "eV": {"r²SCAN+rVV10": 0.08, "HSE06-D3(BJ)": 0.1, "optB88-vdW": 0.09, "rev-vdW-DF2": 0.07, "ωB97M-V": 0.09, "r²SCAN+rVV10 in VASP": 0.08}, "agreement": "The slab's 5 methods with dispersion agree on the sign, and span 0.03 eV, about a value near zero."}], "states": [{"state": "the path's start", "is": "a minimum", "energy_eV": -0.13, "lengths_Å": {"H95–H108": 2.9, "Si106–O103": 3.14, "O94–H95": 0.96, "Si106–H108": 1.49}, "bonded_neighbours_Å": {"O94": "H95 0.96, Hf84 2.10, Hf55 2.18", "H95": "O94 0.96", "O103": "H104 0.98, Hf55 1.96", "Si106": "H107 1.48, H108 1.49, H109 1.49, C110 1.87", "H108": "Si106 1.49"}, "bader_charges_e": {"O94": -1.31, "H95": 0.61, "O103": -1.28, "Si106": 2.82, "H108": -0.71, "sum over the atoms from the gas": 0.0}, "gap_eV": {"r²SCAN+rVV10": 4.31, "HSE06-D3(BJ)": 5.31}, "dipole_e_Å": 0.32, "other_bonds_since_the_reactants": "O51–Hf55 parted"}, {"state": "saddle 1", "is": "a saddle", "energy_eV": 0.02, "lengths_Å": {"H95–H108": 2.89, "Si106–O103": 2.13, "O94–H95": 0.96, "Si106–H108": 1.53}, "angles_deg": {"O94–H95–H108": 75, "Si106–H108–H95": 84, "H108–Si106–O103": 75}, "imaginary_wavenumber_per_cm": 74, "bonded_neighbours_Å": {"O94": "H95 0.96, Hf84 2.11, Hf55 2.17", "H95": "O94 0.96", "O103": "H104 0.99, Hf55 2.01, Si106 2.13", "Si106": "H107 1.48, H109 1.52, H108 1.53, C110 1.88, O103 2.13", "H108": "Si106 1.53, Hf55 2.23"}, "bader_charges_e": {"O94": -1.3, "H95": 0.61, "O103": -1.36, "Si106": 2.89, "H108": -0.72}, "gap_eV": {"r²SCAN+rVV10": 4.35, "HSE06-D3(BJ)": 5.34}, "dipole_e_Å": 0.14, "other_bonds_since_the_reactants": "Hf24–O51 and Hf55–H108 formed, and O51–Hf55 parted"}, {"state": "intermediate 1", "is": "a minimum", "energy_eV": -0.43, "lengths_Å": {"H95–H108": 2.78, "Si106–O103": 1.66, "O94–H95": 0.96, "Si106–H108": 2.67}, "bonded_neighbours_Å": {"O94": "H95 0.96, Hf84 2.10, Hf55 2.19", "H95": "O94 0.96", "O103": "H104 1.08, Si106 1.66, Hf55 2.18", "Si106": "H109 1.48, H107 1.49, O103 1.66, C110 1.86", "H108": "Hf55 1.92"}, "bader_charges_e": {"O94": -1.3, "H95": 0.6, "O103": -1.52, "Si106": 2.98, "H108": -0.6}, "gap_eV": {"r²SCAN+rVV10": 4.29, "HSE06-D3(BJ)": 5.13}, "dipole_e_Å": 0.45, "other_bonds_since_the_reactants": "Hf24–O51, Hf55–H108 and Hf74–O97 formed, and O51–Hf55 parted"}, {"state": "saddle 2", "is": "a saddle", "energy_eV": 0.13, "lengths_Å": {"H95–H108": 1.04, "Si106–O103": 1.67, "O94–H95": 1.22, "Si106–H108": 2.82}, "angles_deg": {"O94–H95–H108": 153, "Si106–H108–H95": 93, "H108–Si106–O103": 64}, "imaginary_wavenumber_per_cm": 1056, "bonded_neighbours_Å": {"O94": "H95 1.22, Hf84 2.03, Hf55 2.12", "H95": "O94 1.22, Hf55 2.07", "O103": "H104 1.10, Si106 1.67, Hf55 2.19", "Si106": "H109 1.48, H107 1.49, O103 1.67, C110 1.86", "H108": "Hf55 2.11"}, "bader_charges_e": {"O94": -1.27, "H95": 0.41, "O103": -1.52, "Si106": 2.98, "H108": -0.47}, "gap_eV": {"r²SCAN+rVV10": 4.34, "HSE06-D3(BJ)": 5.27}, "dipole_e_Å": 0.5, "other_bonds_since_the_reactants": "Hf24–O51, Hf55–H95 and Hf55–H108 formed, and O51–Hf55 parted"}, {"state": "the path's end", "is": "a minimum", "energy_eV": -0.82, "lengths_Å": {"H95–H108": 0.75, "Si106–O103": 1.67, "O94–H95": 2.64, "Si106–H108": 4.39}, "bonded_neighbours_Å": {"O94": "Hf55 1.97, Hf84 2.00", "H95": "H108 0.75", "O103": "H104 1.06, Si106 1.67, Hf55 2.23", "Si106": "H109 1.48, H107 1.49, O103 1.67, C110 1.85", "H108": "H95 0.75"}, "bader_charges_e": {"O94": -1.28, "H95": 0.03, "O103": -1.51, "Si106": 2.98, "H108": -0.03}, "gap_eV": {"r²SCAN+rVV10": 4.29, "HSE06-D3(BJ)": 5.26}, "dipole_e_Å": 0.52}, {"state": "the leaving gas", "is": "a molecule of H₂", "lengths_Å": {"H95–H108": 0.74}, "bonded_neighbours_Å": {"H95": "H108 0.74", "H108": "H95 0.74"}, "bader_charges_e": {"H95": 0.0, "H108": 0.0}, "homo_lumo_gap_eV": {"r²SCAN+rVV10": 10.91, "HSE06-D3(BJ)": 11.49}}, {"state": "the products together on the surface", "bonded_neighbours_Å": {"O94": "H104 0.96, Hf84 2.10, Hf55 2.21", "H95": "H108 0.75", "O103": "Si106 1.62, Hf55 2.02", "Si106": "H107 1.49, H109 1.51, O103 1.62, C110 1.86", "H108": "H95 0.75"}, "bader_charges_e": {"O94": -1.31, "H95": 0.02, "O103": -1.54, "Si106": 2.99, "H108": -0.02}, "gap_eV": {"r²SCAN+rVV10": 4.3, "HSE06-D3(BJ)": 5.39}, "dipole_e_Å": 0.34}, {"state": "the product without its by-product", "bonded_neighbours_Å": {"O94": "H104 0.96, Hf84 2.10, Hf55 2.21", "O103": "Si106 1.62, Hf55 2.02", "Si106": "H107 1.49, H109 1.51, O103 1.62, C110 1.86"}, "bader_charges_e": {"O94": -1.31, "O103": -1.55, "Si106": 2.99}, "gap_eV": {"r²SCAN+rVV10": 4.29, "HSE06-D3(BJ)": 5.37}, "dipole_e_Å": 0.33}], "vibrations_at_its_top": {"method": "r²SCAN+rVV10, harmonic, with imaginary wavenumbers written as negative", "moving_atoms": "CH8HfO2Si", "zero_point_energy_less_the_reactants_eV": -0.09, "wavenumbers_per_cm": [3126, 3100, 3022, 2232, 2179, 1772, 1620, 1571, 1486, 1445, 1437, 1277, 1262, 1106, 966, 937, 903, 874, 865, 771, 740, 680, 609, 533, 509, 462, 437, 281, 232, 194, 181, 168, 162, 152, 107, 96, 51, 25, -1048]}, "positions_Å": {"saddle 2": "Hf55 4.14 4.99 16.95; Hf84 1.95 6.82 15.44; O94 2.87 6.66 17.24; H95 2.78 5.92 18.20; O103 5.42 5.97 18.42; H104 6.23 6.55 17.96; Si106 5.18 6.41 20.01; H107 6.51 6.90 20.48; H108 3.04 5.08 18.75; H109 4.82 5.20 20.79; C110 3.93 7.76 20.21; H111 4.15 8.59 19.53; H112 2.92 7.43 20.00; H113 3.96 8.15 21.23", "the product without its by-product": "Hf55 4.18 4.66 16.81; Hf84 1.93 6.80 15.37; O94 2.97 6.47 17.16; O103 4.93 5.32 18.57; H104 3.03 6.95 17.99; Si106 4.79 6.13 19.97; H107 4.32 5.22 21.05; H109 3.74 7.20 19.82; C110 6.39 6.94 20.47; H111 7.17 6.19 20.62; H112 6.74 7.65 19.71; H113 6.26 7.49 21.41"}, "notes_on_the_results": {"doubts": ["By saddle 1, Hf24–O51 formed too. The energies include that."]}}, {"sort": "scission of its Si–H bond", "equation": "SiH₃Me → SiH₂Me* + H*", "reacting_bonds": {"where_the_path's_search_began": "with the molecule's Si brought to an O atom bonded to three Hf, and its H to a Hf atom bonded to six O, across the bond between those", "bonds_to_form": ["Si106–O61", "H108–Hf71"], "bonds_to_break": ["Si106–H108"], "bonds_free_to_break_or_stay": ["O61–Hf71"]}, "outcome": "Two saddles were found on the path.", "doubts": ["Some of these results are doubtful; see the notes after them."], "values": [{"quantity": "barrier, from the bound molecule to the highest saddle", "eV": {"r²SCAN+rVV10": 0.83, "HSE06-D3(BJ)": 0.83, "optB88-vdW": 0.98, "rev-vdW-DF2": 0.95, "ωB97M-V": 0.87, "r²SCAN+rVV10 in VASP": 0.85}, "agreement": "The slab's 5 methods with dispersion span 0.15 eV, or 18% of r²SCAN+rVV10's value."}, {"quantity": "energy of the highest saddle, from the reactants apart", "eV": {"r²SCAN+rVV10": 0.23, "HSE06-D3(BJ)": 0.1, "optB88-vdW": 0.34, "rev-vdW-DF2": 0.46, "ωB97M-V": 0.21, "r²SCAN+rVV10 in VASP": 0.25}, "agreement": "The slab's 5 methods with dispersion agree on the sign, and span 0.36 eV, or 157% of r²SCAN+rVV10's value."}, {"quantity": "reaction energy with all the products on the surface, from the reactants apart", "eV": {"r²SCAN+rVV10": 0.22, "HSE06-D3(BJ)": 0.09, "optB88-vdW": 0.32, "rev-vdW-DF2": 0.45, "ωB97M-V": 0.16, "r²SCAN+rVV10 in VASP": 0.23}, "agreement": "The slab's 5 methods with dispersion agree on the sign, and span 0.36 eV, or 164% of r²SCAN+rVV10's value."}], "states": [{"state": "saddle 2", "is": "a saddle", "energy_eV": 0.23, "lengths_Å": {"Si106–O61": 1.69, "H108–Hf71": 1.93, "Si106–H108": 2.29, "O61–Hf71": 2.93}, "angles_deg": {"H108–Si106–O61": 81, "Hf71–O61–Si106": 99, "Si106–H108–Hf71": 117, "O61–Hf71–H108": 62}, "imaginary_wavenumber_per_cm": 84, "bonded_neighbours_Å": {"O61": "Si106 1.69, Hf62 2.11, Hf52 2.27", "Hf71": "H108 1.93, O100 2.00, O70 2.09, O80 2.10, O56 2.15, O67 2.17", "Si106": "H109 1.46, H107 1.53, O61 1.69, C110 1.87", "H108": "Hf71 1.93"}, "bader_charges_e": {"O61": -1.56, "Hf71": 2.63, "Si106": 2.95, "H108": -0.58, "sum over the atoms from the gas": 0.22}, "gap_eV": {"r²SCAN+rVV10": 4.08, "HSE06-D3(BJ)": 5.0}, "dipole_e_Å": 0.28}, {"state": "the path's end", "is": "a minimum", "energy_eV": 0.22, "lengths_Å": {"Si106–O61": 1.67, "H108–Hf71": 1.92, "Si106–H108": 2.73, "O61–Hf71": 3.07}, "bonded_neighbours_Å": {"O61": "Si106 1.67, Hf62 2.11, Hf52 2.27", "Hf71": "H108 1.92, O100 2.01, O70 2.08, O80 2.10, O67 2.15, O56 2.17", "Si106": "H109 1.46, H107 1.51, O61 1.67, C110 1.86", "H108": "Hf71 1.92"}, "bader_charges_e": {"O61": -1.56, "Hf71": 2.63, "Si106": 2.97, "H108": -0.59, "sum over the atoms from the gas": 0.23}, "gap_eV": {"r²SCAN+rVV10": 4.02, "HSE06-D3(BJ)": 4.95}, "dipole_e_Å": 0.26}], "notes_on_the_results": {"doubts": ["Its product is only a shoulder just past the saddle, and no settled form of it was found."]}}], "rates": {"about": "Rates are by transition-state theory, from each named method's energies on r²SCAN+rVV10's structures, with a value for each temperature. The spread is the range of the methods' logarithms. rev-vdW-DF2 and optB88-vdW are close kin, so their agreement shows little. Gases are ideal, with their translation, rigid rotation, symmetry number and spin. Calculated vibrations are r²SCAN+rVV10's harmonic ones, of the whole molecule and of the surface's light atoms that it engages. A small imaginary one counts as real, and any under 50 cm⁻¹ is raised to that. Estimated vibrations come from a rule of ours, which turns a gas's rigid motions into soft vibrations and is fitted to calculated ones, so their prefactors are only typical ones. On 919 calculated states, most of them outside that fit, it misses the free energy's thermal part by 12% on average (about 13-fold in a rate at 280 °C), and by far more with bulky ligands, so it's shifted to match a like calculated state where there is one. Every site is taken to cover 0.2 nm², to match the calculated one, to ignore its neighbours and to trap each molecule that strikes it while it's empty. Desorption follows from that by detailed balance. “At once” marks a constant over kT/h, about 10¹³ s⁻¹, where this theory fails and no spread is given. A reaction's rate is how fast an unreacted site is converted for good, if that were its only reaction. A product can fall back until its by-product leaves, or until a further step uses it up, which is assumed to take a second. Only the time that a site spends unreacted is counted, so a rate can exceed that step's. The rate includes the wait for a molecule, so it can't exceed the collisions, and methods that all reach that limit may still differ on the barrier. Tunnelling, other conformers and a weakly bound molecule's free gliding are left out, so the spread isn't the whole error. These are single steps on an ideal face, and not rates of growth.", "celsius": [150, 250, 350, 450], "gas_pressure_Pa": 10, "log10_collisions_with_a_site_per_second": [4.6, 4.5, 4.5, 4.5], "the_whole_molecule": {"vibrations": "calculated", "entropy_of_adsorption_J_per_mol_K_at_250_C_and_1_bar": -140, "desorption": {"log10_prefactor_per_second_at_250_C": 15.6, "arrhenius_activation_energy_eV_at_250_C": {"r²SCAN+rVV10": 0.48, "rev-vdW-DF2": 0.38, "optB88-vdW": 0.53, "HSE06-D3(BJ)": 0.62, "ωB97M-V": 0.55}, "log10_rate_constant_per_second": {"r²SCAN+rVV10": [9.8, 11.0, 11.7, 12.2], "rev-vdW-DF2": [11.0, 11.9, 12.5, 12.9], "optB88-vdW": [9.3, 10.5, 11.3, 11.9], "HSE06-D3(BJ)": [8.1, 9.6, 10.5, 11.2], "ωB97M-V": [9.0, 10.3, 11.1, 11.7], "spread": [2.9, 2.3, 2.0, 1.7]}}, "log10_share_of_sites_taken_if_it_did_not_react": {"r²SCAN+rVV10": [-5.3, -6.4, -7.2, -7.7], "rev-vdW-DF2": [-6.5, -7.4, -8.0, -8.4], "optB88-vdW": [-4.7, -6.0, -6.8, -7.4], "HSE06-D3(BJ)": [-3.6, -5.1, -6.0, -6.7], "ωB97M-V": [-4.4, -5.8, -6.6, -7.3], "spread": [2.9, 2.3, 2.0, 1.7]}}, "reactions": [{"equation": "O–H* + SiH₃Me → O–SiH₂Me* + H₂", "vibrations": "calculated", "over_its_transition_state_from_the_bound_molecule": {"log10_prefactor_per_second_at_250_C": 11.0, "arrhenius_activation_energy_eV_at_250_C": {"r²SCAN+rVV10": 0.53, "rev-vdW-DF2": 0.53, "optB88-vdW": 0.64, "HSE06-D3(BJ)": 0.74, "ωB97M-V": 0.84}, "log10_rate_constant_per_second": {"r²SCAN+rVV10": [4.7, 5.9, 6.8, 7.3], "rev-vdW-DF2": [4.7, 5.9, 6.7, 7.3], "optB88-vdW": [3.4, 4.8, 5.8, 6.5], "HSE06-D3(BJ)": [2.2, 3.9, 5.0, 5.8], "ωB97M-V": [1.1, 3.0, 4.3, 5.2], "spread": [3.6, 2.9, 2.5, 2.1]}}, "log10_reverse_rate_constant_per_second": {"r²SCAN+rVV10": [-6.1, -3.2, -1.2, 0.2], "rev-vdW-DF2": [-6.3, -3.4, -1.4, 0.1], "optB88-vdW": [-7.4, -4.2, -2.1, -0.5], "HSE06-D3(BJ)": [-6.9, -3.8, -1.7, -0.2], "ωB97M-V": [-8.8, -5.3, -3.0, -1.4], "spread": [2.7, 2.1, 1.8, 1.6]}, "desorption_of_its_by_product": {"log10_prefactor_per_second_at_250_C": 12.6, "arrhenius_activation_energy_eV_at_250_C": {"HSE06-D3(BJ)": 0.01}, "log10_rate_constant_per_second": {"r²SCAN+rVV10": [12.9, 12.8, 12.8, 12.7], "rev-vdW-DF2": [12.9, 12.9, 12.8, 12.8], "optB88-vdW": [12.6, 12.6, 12.6, 12.6], "HSE06-D3(BJ)": [12.5, 12.6, 12.6, 12.5], "ωB97M-V": [12.7, 12.7, 12.7, 12.7], "spread": [0.4, 0.3, 0.2, 0.3]}}, "log10_chance_that_a_colliding_molecule_reacts_before_it_leaves": {"r²SCAN+rVV10": [-5.1, -5.0, -4.9, -4.9], "rev-vdW-DF2": [-6.3, -6.0, -5.8, -5.6], "optB88-vdW": [-5.9, -5.7, -5.5, -5.3], "HSE06-D3(BJ)": [-6.0, -5.7, -5.5, -5.4], "ωB97M-V": [-8.0, -7.3, -6.9, -6.5], "spread": [2.9, 2.3, 2.0, 1.6]}, "log10_rate_per_site_per_second_if_it_were_the_only_reaction": {"r²SCAN+rVV10": [-0.5, -0.5, -0.4, -0.4], "rev-vdW-DF2": [-1.7, -1.5, -1.3, -1.1], "optB88-vdW": [-1.3, -1.1, -1.0, -0.9], "HSE06-D3(BJ)": [-1.4, -1.2, -1.0, -0.9], "ωB97M-V": [-3.4, -2.8, -2.4, -2.1], "spread": [2.9, 2.3, 2.0, 1.7]}}, {"equation": "SiH₃Me → SiH₂Me* + H*", "note": "By r²SCAN+rVV10 at 150 °C its product mostly falls back, so its rate rests on the assumed further step, and would be higher if that is quicker.", "vibrations": "calculated and estimated", "over_its_transition_state_from_the_bound_molecule": {"log10_prefactor_per_second_at_250_C": 11.0, "log10_rate_constant_per_second": {"r²SCAN+rVV10": [2.1, 3.8, 5.0, 5.8], "rev-vdW-DF2": [0.7, 2.7, 4.0, 5.0], "optB88-vdW": [0.4, 2.4, 3.8, 4.8], "HSE06-D3(BJ)": [2.1, 3.8, 5.0, 5.8], "ωB97M-V": [1.7, 3.5, 4.7, 5.5], "spread": [1.7, 1.4, 1.2, 1.0]}}, "log10_rate_per_site_per_second_if_it_were_the_only_reaction": {"r²SCAN+rVV10": [-16.0, -15.6, -15.3, -15.1], "rev-vdW-DF2": [-18.7, -17.7, -17.1, -16.6], "optB88-vdW": [-17.1, -16.5, -16.0, -15.7], "HSE06-D3(BJ)": [-14.5, -14.3, -14.2, -14.2], "ωB97M-V": [-15.3, -15.0, -14.8, -14.6], "spread": [4.2, 3.4, 2.9, 2.4]}}]}, "run_times": ["relaxations with a learned potential, and not DFT, 2 runs (113 atoms): 3 to 29 s each on one shared H100.", "anneals by molecular dynamics, and relaxations with a learned potential, and not DFT, 3 runs (111 to 113 atoms): 40 to 69 s each on one shared H100.", "search for poses with the learned potential PET-MAD-S 1.6.0 and D3 (113 atoms): 1,512 s on 16 vCPUs (AMD EPYC).", "r²SCAN+rVV10 relaxation in our DFT code, with the learned potential PET-MAD choosing the steps, 13 runs (105 to 113 atoms): 46 to 445 s each on 16 vCPUs (AMD EPYC, Intel Xeon).", "r²SCAN+rVV10 single point in our DFT code, with a search for lower electronic states, 18 runs (105 to 113 atoms): 84 to 411 s each on 16 vCPUs (AMD EPYC, Intel Xeon).", "r²SCAN+rVV10 relaxation of a molecule in our DFT code, with the learned potential PET-MAD choosing the steps, 2 runs (2 to 8 atoms): 19 to 48 s each on 8 vCPUs (AMD EPYC, Intel Xeon).", "r²SCAN+rVV10 single point of a molecule in our DFT code, with a search for lower electronic states, 2 runs (2 to 8 atoms): 15 to 29 s each on 8 vCPUs (AMD EPYC).", "search for the step's paths with the learned potential PET-MAD and D3(BJ), 2 runs (113 atoms): 4,085 to 7,346 s each on 16 vCPUs (AMD EPYC, Intel Xeon).", "first guesses at the step's saddles with the learned potential PET-MAD and D3(BJ), 2 runs (113 atoms): 246 to 395 s each on 16 vCPUs (AMD EPYC, Intel Xeon).", "searches for saddles and their ends with a learned potential, and not DFT, 6 runs (113 atoms): 27 to 347 s each on one shared H100.", "checks of the proposed structures with the learned potential PET-MAD and D3(BJ), 2 runs (113 atoms): 518 to 1,432 s each on 8 vCPUs (AMD EPYC).", "r²SCAN+rVV10 search for saddles and their ends in our DFT code, with the learned potential PET-MAD choosing the steps, 2 runs (113 atoms): 944 to 3,248 s each on 32 vCPUs (AMD EPYC, Intel Xeon).", "rev-vdW-DF2 single point of a molecule in our DFT code, with a search for lower electronic states, 2 runs (2 to 8 atoms): 23 to 25 s each on 8 vCPUs (Intel Xeon).", "optB88-vdW single point of a molecule in our DFT code, with a search for lower electronic states, 2 runs (2 to 8 atoms): 9 to 24 s each on 8 vCPUs (AMD EPYC, Intel Xeon).", "HSE06-D3(BJ) single point of a molecule in our DFT code, with a search for lower electronic states, 2 runs (2 to 8 atoms): 9 to 25 s each on 8 vCPUs (AMD EPYC, Intel Xeon).", "ωB97M-V single point of a molecule in our DFT code, with a search for lower electronic states, 2 runs (2 to 8 atoms): 23 to 74 s each on 8 vCPUs (AMD EPYC, Intel Xeon).", "rev-vdW-DF2 single point in our DFT code, with a search for lower electronic states, 4 runs (105 to 113 atoms): 45 to 119 s each on 16 vCPUs (AMD EPYC).", "optB88-vdW single point in our DFT code, with a search for lower electronic states, 4 runs (105 to 113 atoms): 53 to 179 s each on 16 vCPUs (AMD EPYC, Intel Xeon).", "HSE06-D3(BJ) single point in our DFT code, with a search for lower electronic states (105 atoms): 22 s on one H200.", "ωB97M-V single point in our DFT code, with a search for lower electronic states (105 atoms): 43 s on one H200.", "rev-vdW-DF2 single points on 6 structures in our DFT code, with a search for lower electronic states (113 atoms): 678 s on 16 vCPUs (AMD EPYC).", "optB88-vdW single points on 6 structures in our DFT code, with a search for lower electronic states (113 atoms): 362 s on 16 vCPUs (AMD EPYC).", "HSE06-D3(BJ) single points on 6 structures in our DFT code, with a search for lower electronic states (113 atoms): 2,593 s on 16 vCPUs (AMD EPYC).", "ωB97M-V single points on 6 structures in our DFT code, with a search for lower electronic states (113 atoms): 8,846 s on 16 vCPUs (AMD EPYC).", "rev-vdW-DF2 single points on 4 structures in our DFT code, with a search for lower electronic states (113 atoms): 284 s on 16 vCPUs (AMD EPYC).", "optB88-vdW single points on 4 structures in our DFT code, with a search for lower electronic states (113 atoms): 765 s on 16 vCPUs (Intel Xeon).", "HSE06-D3(BJ) single points on 4 structures in our DFT code, with a search for lower electronic states (113 atoms): 1,733 s on 16 vCPUs (AMD EPYC).", "ωB97M-V single points on 4 structures in our DFT code, with a search for lower electronic states (113 atoms): 19,378 s on 16 vCPUs (Intel Xeon).", "r²SCAN+rVV10 force constants by finite differences in our DFT code, 8 runs (105 to 113 atoms): 482 to 3,635 s each on 16 vCPUs (AMD EPYC, Intel Xeon).", "r²SCAN+rVV10 force constants by finite differences in our DFT code, 2 runs (2 to 8 atoms): 37 to 582 s each on 8 vCPUs (AMD EPYC, Intel Xeon).", "HSE06-D3(BJ) single point in our DFT code, with a search for lower electronic states, 3 runs (111 to 113 atoms): 479 to 1,684 s each on 16 vCPUs (AMD EPYC, Intel Xeon).", "ωB97M-V single point in our DFT code, with a search for lower electronic states, 3 runs (111 to 113 atoms): 1,563 to 4,642 s each on 16 vCPUs (AMD EPYC, Intel Xeon)."]}